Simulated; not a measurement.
{"formula": "NaCeS2", "space_group": "R-3m", "property": "Bader charges", "method": {"name": "r²SCAN, with Bader's analysis of the density", "program": "our DFT code", "known_error": "In our tests on over 100 crystals, our DFT code's and VASP's mean charges of an element differed by 0.01 e in the median, and by about 0.3 e at most, in perchlorates, where our DFT code's match a calculation with all the electrons."}, "notes": ["A Bader charge is not an oxidation state: in a salt it's usually smaller, and in an alloy it also counts how the atoms share the space.", "Our own script averages the atoms' charges, and gives any maximum of the density on a bond between two like atoms of a non-metal or metalloid to those atoms.", "The remaining notes are on the crystal's structure and ground state.", "r²SCAN leaves the 4f electron of trivalent Ce at the Fermi level, which can make an insulator a metal. A partly filled 4f shell has several states in r²SCAN, and a calculation can end in one that is up to 0.1 eV per atom above the lowest.", "r²SCAN can choose the wrong magnetic order, or give one to a crystal that really has none."], "caution": "The crystal's structure or ground state is in some doubt; see the notes after the results.", "values": {"mean_charges_e": {"Na": 0.87, "Ce": 1.88, "S": -1.37}, "mean_basin_volumes_Å3": {"Na": 9.7, "Ce": 20.4, "S": 34.8}}, "structure": {"cell": {"a": 4.17, "c": 19.843}, "sites": [["Na", "3a", 0, 0, 0], ["Ce", "3b", 0, 0, 0.5], ["S", "6c", 0, 0, 0.245]], "relaxed_in": "r²SCAN", "starting_structure": "a calculated one from the Materials Project"}, "ground_state": {"method": "r²SCAN", "program": "our DFT code", "energy_above_hull_meV_per_atom": 0, "magnetic_order": "ferromagnetic", "kind_of_order_is_decided_in_this_method": false}, "notes_on_the_results": {"notes": ["The remaining notes are on the crystal's structure and ground state.", "Learned potentials relaxed some other structures of this formula and put them higher, and DFT didn't calculate them, so one may still be lower.", "The magnetic order is undecided, since the lowest states are too close to rank with confidence.", "The gap depends on the order: in r²SCAN and on the same k-points, another state, with opposed spins and no net moment, has a gap that is 0.06 eV wider.", "Beside the open 4f shell of trivalent Ce, the gap in r²SCAN usually opens at the 4f levels, and one of this size was typically a third of HSE06's in our tests."]}, "run_times": {"this_property": ["Our DFT code, r²SCAN single point with Bader charges (4 atoms, 512 k-points, spin-polarised): 38 s on 4 vCPUs (Intel Xeon)."]}}